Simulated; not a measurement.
{"formula": "MnCo2Ga8", "space_group": "Cmmm", "property": "dilute substitutional solute", "of": {"solute": "Sn"}, "method": {"name": "r²SCAN supercell, relaxed in a fixed cell and corrected for its strain", "program": "dft", "known_error": "In pure non-magnetic metals, plain r²SCAN missed 22 measured heats of solution by 0.13 eV on average and up to 0.5, 32 changes of volume by 0.6 Å³ and up to 3.8, with transition metals' the worst, and 18 bindings with a vacancy by 0.07 eV and up to 0.2, and all three heats at saturation were 0.3 to 0.7 eV too high; no compound was checked; no magnet was checked in this functional."}, "notes": ["One atom of Sn took the place of one of Ga or Co or Mn in an antiferromagnetic supercell of 88 atoms that repeats every 10.6 Å, and the atoms were relaxed in the fixed cell. Each of six unlike sites was calculated.", "An element's sites are numbered in the order in which the structure lists them.", "The remaining notes are on the crystal's structure and ground state.", "r²SCAN puts the magnetic metals Cr, Fe and Co too low in energy beside many of their compounds, so one that has been made can seem unstable, most of all where that element is among its competing phases.", "r²SCAN can give a metal moments that are too large, or that the real one lacks, and can choose the wrong order."], "caution": "Some of these results are doubtful; see the notes after them.", "values": {"replaces": "Ga", "site": ["Ga", "4j", 0, 0.3815, 0.5], "heat_of_solution_from_its_element_eV": 0.21, "chemical_potential_of_the_replaced_atom_for_that_heat_from_its_element_eV": -0.08, "heat_of_solution_at_saturation_eV": 0.21, "change_of_volume_Å3_per_solute_atom": 6.9}, "structure": {"cell": {"a": 8.168, "b": 10.494, "c": 4.155}, "sites": [["Mn", "2a", 0, 0, 0], ["Co", "4i", 0, 0.2449, 0], ["Ga", "4j", 0, 0.132, 0.5], ["Ga", "4j", 0, 0.3815, 0.5], ["Ga", "8p", 0.236, 0.3756, 0]], "relaxed_in": "r²SCAN", "starting_structure": "a calculated one from the Alexandria database"}, "ground_state": {"method": "r²SCAN", "program": "dft", "energy_above_hull_meV_per_atom": 38, "magnetic_order": "antiferromagnetic", "kind_of_order_is_decided_in_this_method": false}, "notes_on_the_results": {"notes": ["Its heat of solution on Ga2 is 0.21 eV, counted from grey Sn (space group Fd-3m). By these energies the host lies above a mixture of other phases, and so can't grow in equilibrium. The conditions that those would set stand in for its growth, with a chemical potential, counted from the element at 0 K, of −0.08 eV for Ga. The heat would be 0.52 eV on Ga3, 0.54 eV on Ga3, 0.85 eV on Ga1, 2.05 eV on Co and 2.65 eV on Mn. None of the compounds of Sn that were calculated would form first in that growth, so the heat at saturation is the same. The higher the heat at saturation, the less dissolves. The host lies 38 meV per atom above its competing phases of other formulas, and is taken as level with them for the chemical potentials, which is a convention: setting them by the host and some of those phases could move a heat by many times that much. r²SCAN puts grey tin about 0.1 eV too low beside the metal, which raises a heat that is counted from it.", "With the Sn on Ga2, relaxing moves the nearest atoms: 6 Ga by 0.08 to 0.18 Å outwards; 2 Co by 0.03 Å outwards. The Sn ends 0.07 Å off the site, and as nearest neighbours has 6 Ga at 2.59 to 2.95 Å and 2 Co at 2.60 Å. By the cell's stress and the host's bulk modulus, each atom of Sn would swell the crystal by 6.9 Å³, or 42% of a mean atom's volume. The Sn has next to no moment.", "On Ga3 the Sn would change the volume by +8.2 Å³, and has 2 Co at 2.46 to 2.61 Å, 1 Mn at 2.62 Å and 4 Ga at 2.68 to 2.89 Å. On Ga3 it would change the volume by +8.1 Å³, and has 2 Co at 2.45 to 2.60 Å, 1 Mn at 2.61 Å and 4 Ga at 2.68 to 2.90 Å. On Ga1 it would change the volume by +8.9 Å³, and has 2 Co at 2.47 Å, 2 Mn at 2.58 Å and 2 Ga at 2.73 to 2.83 Å. On Mn it would change the volume by +18.3 Å³, and has 2 Co at 2.49 Å and 8 Ga at 2.66 to 2.71 Å.", "With the Sn on Co, a check fails. It changes the moments of atoms over 5.1 Å away by up to 0.5 μB, so the supercell has left the crystal's magnetic state. That bears only on a much dearer site's figure.", "No site between the atoms was calculated. Each cell was relaxed again after the Sn had been pushed 0.3 Å off its place, so that no symmetry could hold it. That lowered the cell's energy by 0.19 eV for the lone Sn on Co, and the results above are for that form. A lower form may still have been missed. Zero-point motion and the entropy of vibrations are left out.", "The remaining notes are on the crystal's structure and ground state.", "The magnetic order is undecided, since the lowest states are too close to rank with confidence.", "In its magnetic order, a distortion shifts atoms by up to 0.02 Å, which is averaged out in the structure that is given."]}, "run_times": {"this_property": ["Choice of a supercell: 2 s on 16 vCPUs (Intel Xeon).", "r²SCAN single point, 9 runs (spin-polarised): from 39 s (22 atoms, 480 k-points) to 30 min (88 atoms, 120 k-points) on 16 vCPUs, summing to 97 min.", "r²SCAN single point (88 atoms, 120 k-points, spin-polarised): 20 min on 32 vCPUs (Intel Xeon).", "r²SCAN relaxation in a fixed cell, 19 runs (88 atoms, 12 k-points, spin-polarised): from 74 s (6 steps) to 6.8 min (11 steps) on 16 vCPUs, summing to 60 min.", "Together these used 52 vCPU-hours.", "Its runs, timed or not, include those on the perfect crystal, but not any shared ones behind its elements' energies and its competing phases."]}}